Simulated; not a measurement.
{"formula": "HfCoPdZn", "space_group": "F-43m", "property": "Bader charges", "method": {"name": "r²SCAN, with Bader's analysis of the density", "program": "our DFT code", "known_error": "In our tests on over 100 crystals, our DFT code's and VASP's mean charges of an element differed by 0.01 e in the median, and by about 0.3 e at most, in perchlorates, where our DFT code's match a calculation with all the electrons."}, "notes": ["A Bader charge is not an oxidation state: in a salt it's usually smaller, and in an alloy it also counts how the atoms share the space.", "Our own script averages the atoms' charges, and gives any maximum of the density on a bond between two like atoms of a non-metal or metalloid to those atoms.", "Electrons between the atoms, as in an electride, count as an atom's unless the density has a maximum there.", "The values leave out spin–orbit coupling.", "The remaining notes are on the crystal's structure and ground state.", "r²SCAN puts the magnetic metals Cr, Fe and Co too low in energy beside many of their compounds, so one that has been made can seem unstable, most of all where that element is among its competing phases.", "r²SCAN can give a metal moments that are too large, or that the real one lacks, and can choose the wrong order."], "caution": "The crystal's structure or ground state is in some doubt; see the notes after the results.", "structure": {"cell": {"a": 6.209}, "sites": [["Hf", "4a", 0, 0, 0], ["Co", "4c", 0.25, 0.25, 0.25], ["Pd", "4d", 0.75, 0.75, 0.75], ["Zn", "4b", 0.5, 0.5, 0.5]], "relaxed_in": "r²SCAN", "starting_structure": "a calculated one from the Alexandria database"}, "values": {"mean_charges_e": {"Hf": 1.64, "Co": -0.51, "Pd": -1.2, "Zn": 0.07}, "mean_basin_volumes_Å3": {"Hf": 12.9, "Co": 14.8, "Pd": 19.1, "Zn": 13.0}}, "ground_state": {"method": "r²SCAN", "program": "our DFT code", "energy_above_hull_meV_per_atom": 47, "magnetic_order": "antiferromagnetic"}, "notes_on_the_results": {"notes": ["The remaining notes are on the crystal's structure and ground state.", "The crystal's relaxation moved far from the starting structure.", "The crystal's relaxation began in space group I-4m2 with 4 atoms in the primitive cell, and ended within 0.03 Å of the higher symmetry of space group F-43m."]}, "run_times": {"this_property": ["Our DFT code, r²SCAN single point with Bader charges (8 atoms, 720 k-points, spin-polarised): 73 s on 4 vCPUs (AMD EPYC)."]}}